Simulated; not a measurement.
{"formula": "CaTaNbIr2", "space_group": "I-4m2", "property": "Mössbauer parameters", "of": {"nucleus": "193Ir"}, "method": {"name": "r²SCAN", "program": "dft", "known_error": "These runs use's own PAW data, which differ from the ground state's."}, "notes": ["Spin–orbit coupling is left out, which can move the gradients at and beside Ta and Ir. In our tests it moved some heavy elements' by next to nothing, and Bi's in Bi₂Se₃ by over half."], "values": {"sites": {"Ir": {"isomer_shift_mm_per_s": 2.87, "quadrupole_splitting_mm_per_s": -4.15, "Vzz_1e21_V_per_m2": -26.9, "asymmetry": 0.07, "Vzz_axis": "along c (towards a neighbouring Ir)"}}}, "structure": {"cell": {"a": 4.444, "c": 10.421}, "sites": [["Ca", "2a", 0, 0, 0], ["Ta", "2c", 0, 0.5, 0.25], ["Nb", "2d", 0, 0.5, 0.75], ["Ir", "4e", 0, 0, 0.3751]], "relaxed_in": "r²SCAN", "starting_structure": "a calculated one from the Open Quantum Materials Database"}, "ground_state": {"method": "r²SCAN", "program": "dft", "energy_above_hull_meV_per_atom": 2, "magnetic_order": "none"}, "notes_on_the_results": {"notes": ["The parameters are for atoms at rest. Velocities are for the γ ray of 73 keV. The splitting has the sign of eQVzz, for the ground level's tabulated quadrupole moment Q of +751 mb (Stone, IAEA, INDC(NDS)-0833, 2021).", "By Löwdin's projections in the DFT code, Ir's d orbitals hold 7.89 electrons, and dxy + dx²−y² − (dxz + dyz)/2 − dz² is −0.03, with z along the axis of Vzz. These counts move charge from anions to cations, so they compare only between sites with like neighbours, and to about 0.03 electron. A positive imbalance makes Vzz more positive, but uneven p orbitals, which aren't counted, often outweigh it.", "The isomer shift is against Ir metal, from the density at the nucleus by a straight line that is fitted to the measured shifts of 7 sites. So few sites make the known error itself unsure, and five of them are complex ions, which we calculated in salts of our own choice."]}, "run_times": {"this_property": ["r²SCAN single point with electric field gradients (5 atoms, 4,000 k-points): 2.0 min on 4 vCPUs (Intel Xeon).", "r²SCAN single point with electric field gradients on a coarser k-mesh as a check (5 atoms, 1,944 k-points): 42 s on 4 vCPUs (Intel Xeon).", "r²SCAN single point (5 atoms, 864 k-points): 23 s on 4 vCPUs (AMD EPYC).", "Together these used 12 vCPU-minutes."]}}